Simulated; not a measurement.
{"formula": "Ba3Ca3Ag4", "space_group": "Amm2", "property": "orbital make-up of the electronic states", "method": {"name": "r²SCAN, with Löwdin's projections of the states", "program": "our DFT code", "known_error": "In our tests on 61 crystals, our DFT code and VASP agreed within 0.05 eV on a centre and 1 point on a share nine times in ten, but another choice of orbitals often changes a share by 10 to 60% of itself, and typically moves a centre by 0.1 eV, or by 0.3 for an early metal's d and 0.7 for a metal's p."}, "notes": ["Our DFT code projects the states on free atoms' orbitals, made orthogonal by Löwdin's method, and our own script averages over energy, so counts and shares are approximate.", "A shell's centre is the mean energy of the middle 80% of its filled states, over all its element's atoms, and its marks are the means around their 10% and 90% points. Its count includes its share of the bonds, so a formally empty shell has one too.", "Energies are from the Fermi level, and states are counted down to −12 eV, or −17 for Ba 5p. A shell may have gaps between its marks, so its centre is a mean and needn't be a level. Weight in a distant band can pull a mark far out, and the centre too.", "Densities of states are of both spins, and are converged to about 5%, except beside narrow peaks and in dips. Those at the Fermi level are averaged over about 0.1 eV, so beside a steep edge they take in its tail.", "The rest of the states lies in shells that aren't named, such as most elements' outer s, or in no orbital, as between the atoms. Most metals' empty p shells aren't projected on, so their neighbours' counts and shares take in part of that weight.", "The empty d shells of Ba and Ca are projected on for the shares, and not for the counts.", "The d shells of Ba and Ca are wide enough to take in part of the neighbours' states, so their weight at the Fermi level can be too high.", "These states are calculated without spin–orbit coupling, which would split Ba 5p."], "values": {"filled_shells": {"Ba 5p": {"electrons_per_atom": 6.0, "centre_eV": -14.29, "lower_mark_eV": -14.4, "upper_mark_eV": -14.2}, "Ag 4d": {"electrons_per_atom": 9.9, "centre_eV": -4.99, "lower_mark_eV": -5.3, "upper_mark_eV": -4.7}}, "states_at_the_fermi_level_per_eV_per_atom": 0.79, "mean_states_per_eV_per_atom_in_ranges_from_the_fermi_level": {"−1.5 to 0 eV": 0.5, "−0.3 to 0 eV": 0.65, "0 to 0.3 eV": 0.73, "0 to 1.5 eV": 1.13}, "shares_at_the_fermi_level_percent": {"Ba 5d": 39, "Ca 3d": 23, "Ag 4d": 1, "the rest": 36}, "states_at_the_fermi_level_per_eV_per_atom_of_its_element": {"Ba 5d": 1.03, "Ca 3d": 0.61, "Ag 4d": 0.029}}, "structure": {"cell": {"a": 4.669, "b": 12.155, "c": 12.257}, "sites": [["Ba", "2a", 0, 0, 0], ["Ba", "4d", 0, 0.1689, 0.34], ["Ca", "2a", 0, 0, 0.6667], ["Ca", "4e", 0.5, 0.2416, 0.5924], ["Ag", "2b", 0.5, 0, 0.2129], ["Ag", "2b", 0.5, 0, 0.477], ["Ag", "4e", 0.5, 0.1176, 0.824]], "relaxed_in": "r²SCAN", "starting_structure": "a calculated one from the Alexandria database"}, "ground_state": {"method": "r²SCAN", "program": "our DFT code", "energy_above_hull_meV_per_atom": 26, "magnetic_order": "none"}, "notes_on_the_results": {"notes": ["Within 1.5 eV of the Fermi level the density of states, per eV and atom and averaged over about 0.1 eV, is highest (1.60) at +1.00 eV. Within 1.5 eV of the Fermi level it is lowest (0.24) at −0.80 eV."]}, "run_times": {"this_property": ["Our DFT code, r²SCAN single point with density of states, 2 runs (10 atoms, 128 k-points, 896-point k-mesh for the density of states): 56 to 59 s each on 16 vCPUs (AMD EPYC).", "Of these, the runs added for the analysis of the shells (methods run: r²SCAN) used 15 vCPU-minutes.", "Of these, the runs added for the analysis of the Fermi level (methods run: r²SCAN) used 16 vCPU-minutes.", "A calculation may also rest on runs that weren't added for it."]}}